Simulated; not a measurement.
{"formula": "KTaB2O6", "space_group": "Pmn2_1", "property": "band gap under pressure", "method": {"name": "r²SCAN, from cells of slightly less and more volume with the shape and atoms relaxed, at 0 K", "program": "dft", "known_error": "In our tests of r²SCAN on nine mostly stiff crystals without moments, the gap's dE/d ln V was on average 1.0 eV from the measured one and its dE/dP 7 meV per GPa, though a soft crystal's error per GPa can be many times that."}, "notes": ["The slopes leave out spin–orbit coupling, which can change them.", "The remaining notes are on the crystal's structure and ground state.", "In a wide-gap oxide of Ti, V, Nb, Ta, Mo or W, the gap in r²SCAN is typically 0 to 15% below the measured edge of absorption, by our tests."], "caution": "Some of these results are doubtful; see the notes after them.", "structure": {"cell": {"a": 7.429, "b": 3.91, "c": 9.285}, "sites": [["K", "2a", 0, 0.0279, 0], ["Ta", "2a", 0, 0.3125, 0.3923], ["B", "4b", 0.1661, 0.5156, 0.6808], ["O", "2a", 0, 0.5433, 0.7513], ["O", "2a", 0, 0.8414, 0.3929], ["O", "4b", 0.1833, 0.3617, 0.5509], ["O", "4b", 0.191, 0.3407, 0.2478]], "relaxed_in": "r²SCAN", "starting_structure": "a calculated one from the Materials Project"}, "values": {"gap_slope_with_pressure_meV_per_GPa": 41.3, "gap_slope_with_log_volume_eV": -2.02, "least_direct_gap_slope_with_log_volume_eV": -2.33, "hydrostatic_bulk_modulus_GPa": 49.0}, "ground_state": {"method": "r²SCAN", "program": "dft", "energy_above_hull_meV_per_atom": 13, "band_gap_eV": 4.25, "band_gap_with_spin_orbit_eV": 4.18, "magnetic_order": "none"}, "notes_on_the_results": {"notes": ["With 2% less and more volume (steps of 0.02 in ln V), and the shape and atoms relaxed, the pressure changes by +1.03 and −0.93 GPa, which is a bulk modulus of 49.0 GPa. Each 1% of volume changes a by 0.27%, b by 0.14% and c by 0.59%.", "The r²SCAN gap changes by +40 meV when squeezed and by −41 meV when stretched, so dE/d ln V is −2.02 eV and dE/dP is 41.3 meV per GPa.", "The least direct gap changes by +49 meV when squeezed and by −45 meV when stretched, so its dE/d ln V is −2.33 eV and its dE/dP is 47.6 meV per GPa.", "Its elastic constants didn't settle whether the structure is mechanically stable, and these results are for it with its symmetry kept."]}, "run_times": {"this_property": ["r²SCAN relaxation in a fixed cell, 8 runs (20 atoms, 144 k-points): from 23 s (4 steps) to 40 s (7 steps) on 16 vCPUs (AMD EPYC), summing to 4.3 min.", "r²SCAN single point with band energies, 3 runs (20 atoms, bands at 36 k-points): from 9 s (40 k-points) to 10 s (36 k-points) on 16 vCPUs (AMD EPYC), summing to 29 s.", "Together these used 76 vCPU-minutes."]}}